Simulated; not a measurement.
{"formula": "BaTe", "space_group": "Fm-3m", "property": "point defect", "of": {"defect": "interstitial Li"}, "method": {"name": "HSE06 supercell at one k-point, with the atoms held where r²SCAN+rVV10 left them after a search in PBEsol, and corrected for its size", "program": "VASP 6.6.1, with our DFT code for the band gap and the permittivities, and pydefect 0.10.1 for the correction", "known_error": "This sort of defect wasn't checked systematically, but donors' levels deeper than 0.1 eV were 0.3 eV from measured ones on average, and anion vacancies' 0.5 eV."}, "notes": ["Charges from +1 to −1 were calculated, in a supercell of 54 atoms whose images lie 14.9 Å apart. There, at one mean-value k-point, away from Γ, VASP relaxed four defect structures with PBEsol, and then, with r²SCAN+rVV10, the best at each charge that the defect held. A relaxation stops, often at its first step in the second functional, once it is predicted to gain under 4 meV more in the first or 8 meV in the second, and that gain is counted. One that runs out of steps may have up to 50 meV left. The size correction (after Kumagai and Oba) uses a static permittivity of 11.1.", "Only the nearest neighbours are listed, so longer bonds may be left out.", "A shallow level's depth isn't the hybrid's own, since the model takes its mass and permittivity from the study in r²SCAN.", "The remaining notes are on the crystal's structure and ground state.", "The gap in r²SCAN+rVV10 is typically 20 to 30% too narrow, by our tests.", "With spin–orbit coupling a gap in r²SCAN+rVV10 is usually too narrow, so it needn't be nearer the real one than the gap without."], "caution": "Some of these results are doubtful; see the notes after them.", "structure": {"cell": {"a": 7.016}, "sites": [["Ba", "4a", 0, 0, 0], ["Te", "4b", 0.5, 0.5, 0.5]], "relaxed_in": "r²SCAN+rVV10", "starting_structure": "a measured one from the Crystallography Open Database"}, "values": {"host_band_gap_eV": 2.3, "stable_charges": [1, 0], "transition_levels": [{"charges": "+1/0", "above_valence_band_eV": 2.26, "below_conduction_band_eV": 0.04, "kind": "shallow donor"}]}, "ground_state": {"method": "r²SCAN+rVV10", "program": "our DFT code", "energy_above_hull_meV_per_atom": 0, "magnetic_order": "none"}, "notes_on_the_results": {"notes": ["VASP then ran HSE06 on two of the defect's structures and on the perfect cell, with the atoms held. Those are the states that were stable in r²SCAN or might become so, and the hybrid hasn't tested any other charge. The valence-band top is the perfect cell's highest level, moved by r²SCAN's step from its k-point to the true top, and the gap of 2.3 eV is HSE06's by our DFT code. These values leave out spin–orbit coupling, which narrows the ground state's gap by 0.26 eV.", "As the Fermi level rises through the gap, the defect's charge goes from +1 to 0. (+1/0) is shallow: no deeper state of its electron was found, and a hydrogen-like model with a calculated band mass of 0.36 free-electron masses binds it by roughly 0.04 eV. No negative state was found to be stable in the gap.", "Counting from the valence-band top, the study from r²SCAN+rVV10's energies, in the same gap, has (+1/0) shallow, about 0.04 eV from the conduction-band bottom by a hydrogen-like model.", "At a charge of +1, it has 4 Te at 2.86 Å and 4 Ba at 3.27 Å.", "In HSE06 some of the charge is in a band at a charge of 0, so that state is left out.", "These further numbers aren't settled. A state at a charge of 0 isn't counted, since some of the charge is in a band. If it is counted, then by HSE06's own states, at +1 and 0, (+1/0) lies 0.07 eV inside the conduction band. The energy of so spread an electron depends on the cell. At its one k-point, the perfect crystal's lowest empty level lies 0.29 eV above the conduction-band bottom, and the electron gains up to 0.06 eV by exchange with itself."]}, "run_times": {"this_property": ["Our DFT code, r²SCAN single point, 2 runs (2 atoms): 5 s (5×5×5 k-mesh) and 5 s (432 k-points) on 4 vCPUs (AMD EPYC).", "Our DFT code, r²SCAN single point with band energies, 4 runs (2 atoms): from 3 s (5×5×5 k-mesh, bands at 12 k-points) to 5 s (6×6×6 k-mesh, bands at 4 k-points) on 4 vCPUs, summing to 16 s.", "Our DFT code, HSE06 single point with band energies (2 atoms, 5×5×5 k-mesh, bands at 1 k-point): 9 s on 16 vCPUs (AMD EPYC).", "Our DFT code, r²SCAN DFPT Γ-point phonons, permittivity and Born charges with their ground state (2 atoms, 6×6×6 k-mesh, further k-points of its own for the field's response): 11 s on 4 vCPUs (Intel Xeon 6975P-C).", "pydefect, finite-size charge corrections, 5 runs: 2 to 5 s each on 4 vCPUs, summing to 15 s.", "Its runs, timed or not, include those on the perfect crystal, and the semilocal search for the defect's structures."]}}